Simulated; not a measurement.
{"formula": "Ta2Cr2C3", "space_group": "C2/m", "property": "vacancy", "of": {"defect": "Ta vacancy", "charge": 0}, "method": {"name": "r²SCAN supercell, relaxed in a fixed cell", "program": "dft", "known_error": "In 25 pure metals the vacancy's energy was 0.3 eV from the measured one on average and up to 1.1 eV off; no alloy or metallic compound was checked, and of magnetic compounds only two oxides, whose O vacancies were 0.3 and 0.9 eV too high."}, "notes": ["It is in an antiferromagnetic supercell of 70 atoms that repeats every 9.8 Å.", "In the compound the chemical potential of Ta is at most its element's, and wherever it is lower, the vacancy costs less by as much.", "The values leave out spin–orbit coupling.", "The remaining notes are on the crystal's structure and ground state.", "r²SCAN can give a metal moments that are too large, or that the real one lacks, and can choose the wrong order."], "structure": {"cell": {"a": 10.331, "b": 3.061, "c": 5.143, "beta": 107.78}, "sites": [["Ta", "4i", 0.3868, 0, 0.1512], ["Cr", "4i", 0.1531, 0, 0.3461], ["C", "2a", 0, 0, 0], ["C", "4i", 0.2439, 0, 0.7455]], "relaxed_in": "r²SCAN", "starting_structure": "a calculated one from the Alexandria database"}, "values": {"formation_energy_with_its_atom_put_in_its_element_eV": 4.6, "the_same_with_no_atom_moved_eV": 5.16, "element_as": "bcc Ta (space group Im-3m)", "change_of_net_moment_muB": 0.7}, "ground_state": {"method": "r²SCAN", "program": "dft", "energy_above_hull_meV_per_atom": 0, "magnetic_order": "antiferromagnetic"}, "notes_on_the_results": {"notes": ["Relaxing moves the nearest atoms: 5 C by 0.04 Å outwards on average.", "A learned potential (PET-OMat) gave DFT its first guess, and found no other low minimum by pushing the atoms around this vacancy."]}, "run_times": {"this_property": ["The learned potential PET-OMat, relaxations of a supercell with a vacancy (69 atoms, 1 defect position): 25 s on 16 vCPUs (AMD EPYC).", "r²SCAN relaxation in a fixed cell, 2 runs (3×3×3 k-mesh, spin-polarised, 5 steps): 2.9 min (70 atoms) and 3.9 min (69 atoms) on 16 vCPUs (Intel Xeon).", "r²SCAN single point, 4 runs (spin-polarised): from 9 s (14 atoms, 135 k-points) to 13 min (69 atoms, 192 k-points) on 16 vCPUs (Intel Xeon), summing to 17 min.", "Together these used 6.5 vCPU-hours.", "Its runs, timed or not, include those on the perfect crystal, but not any shared ones behind its element's energy."]}}